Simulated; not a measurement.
{"formula": "Na2V3SeS6", "space_group": "Amm2", "property": "refractive index and optical absorption", "method": {"name": "r²SCAN by independent particles, moved to HSE06's gap, without excitons, local fields, phonons or spin–orbit coupling", "program": "dft", "known_error": "We have no test on magnets, and in our tests on 54 other crystals with direct gaps over 1.2 eV, it missed the refractive index measured below the gap by 3% on average."}, "notes": ["HSE06 can open a false gap in a magnetic chalcogenide, pnictide or intermetallic compound of V, Cr, Fe, Co or Ni that is really a metal, or make a real gap far too wide: in one of our tests three times the measured one.", "The onsets share the error of HSE06's gap. In our tests on 44 magnetic insulators of 3d metals, HSE06 missed the measured gap, mostly an edge of absorption, by 0.7 eV on average, and was usually too wide.", "The remaining notes are on the crystal's structure and ground state.", "r²SCAN can choose the wrong magnetic order, or give one to a crystal that really has none."], "caution": "Some of these results are doubtful; see the notes after them.", "structure": {"cell": {"a": 7.688, "b": 9.822, "c": 5.797}, "sites": [["Na", "4d", 0, 0.2448, 0], ["V", "2b", 0.5, 0, 0.4072], ["V", "4e", 0.5, 0.1732, 0.9206], ["Se", "2a", 0, 0, 0.7411], ["S", "4c", 0.3242, 0, 0.7466], ["S", "8f", 0.3091, 0.1665, 0.2487]], "relaxed_in": "r²SCAN", "starting_structure": "a calculated one, made by putting other elements into a structure from the Materials Project or the Crystallography Open Database and relaxing it with the learned potential PET-OMat"}, "values": {"refractive_index_at_long_wavelengths": 3.6, "electronic_permittivity": 13.0, "refractive_index_at_589_nm": 3.23, "refractive_index_at_589_nm_by_polarisation": {"along a": 4.31, "along b": 2.88, "along c": 2.28}, "birefringence_at_long_wavelengths": 0.263, "birefringence_at_589_nm": 2.033, "abbe_number": null, "onset_of_direct_absorption_at_1_per_μm_eV": 1.11, "onset_above_band_gap_eV": 0.23, "onset_of_direct_absorption_at_10_per_μm_eV": 1.25, "direct_absorption_at_589_nm_per_μm": 33, "efficiency_of_an_ideal_solar_cell_0.5_μm_thick_by_direct_absorption_percent": 23.8}, "ground_state": {"method": "r²SCAN", "program": "dft", "energy_above_hull_meV_per_atom": 39, "magnetic_order": "antiferromagnetic"}, "notes_on_the_results": {"notes": ["Every transition is moved up by 0.68 eV, which makes the least direct gap 1.10 eV, as in HSE06. The band gap in HSE06 is 0.88 eV, and without phonons nothing is absorbed between the two.", "The transition across r²SCAN's least direct gap is weak: its Kane energy 2|p|²/m is 0.15 eV, as a mean over polarisations (0.00 along a, 0.19 along b and 0.28 along c). That is summed over the 2 transitions within about 0.03 eV of the lowest. The first transition at that point whose mean Kane energy is 1 eV or more lies 0.81 eV higher.", "The polarisations' onsets lie close together: their spread, from where one reaches 1 per μm to where all do, is 0.02 eV.", "Up to 8 eV, the mean ε₂, smoothed by 0.1 eV, has peaks of 11 at 1.5 eV, 13 at 1.9 eV, 11 at 2.5 eV and 11 at 4.5 eV.", "Light of 589 nm lies above the direct gap, so the index there is the real part of a complex one, which we haven't tested and which can change fast with the wavelength. The mean index doesn't rise from 656 nm to 486, where it is 4.54 and 3.13, so it has no Abbe number.", "Sunlight (AM1.5G) offers 52.1 mA/cm² above the band gap of 0.88 eV, of which a film 500 nm thick on a mirror, with no reflection at its front, absorbs 43.9 by direct transitions. With only the radiative loss of a perfect absorber with that gap, a film's efficiency would be 23.8%. That is as uncertain as the absorption near the edge.", "The shift exceeds the gap that it corrects, so the strength of the absorption near the edge is uncertain. Where that absorption is strong, the index is uncertain too, even at long wavelengths. In a magnet one shift for all transitions is crude, and those within an ion's own shell, which colour many such crystals, are missing.", "The remaining notes are on the crystal's structure and ground state.", "The crystal's relaxation began in space group P-62m with 12 atoms in the primitive cell, and didn't keep that symmetry.", "Calculated moments can open a gap as narrow as this crystal's in one that is really a metal, as r²SCAN's do in TaSe₂, though a real gap may also be wider."]}, "run_times": {"this_property": ["HSE06 single point with band energies (24 atoms, 24 k-points, bands at 5 k-points, spin-polarised): 90 s on 16 vCPUs (Intel Xeon).", "HSE06 single point with band energies (24 atoms, 24 k-points, bands at 5 k-points, spin-polarised): 41 s on 32 vCPUs (AMD EPYC).", "PBEsol+U single point, 5 runs (24 atoms, 8 k-points, spin-polarised): 7 to 17 s each on 4 vCPUs (AMD EPYC), summing to 55 s.", "PBEsol+U search for the lowest filling of the orbitals (24 atoms, 8 k-points, spin-polarised, light settings): 41 s on 4 vCPUs (AMD EPYC).", "PBEsol+U single point (24 atoms, 8 k-points, spin-polarised): 19 s on 4 vCPUs (AMD EPYC).", "r²SCAN single point with independent-particle optics (24 atoms, 300 k-points, 226 bands, k·p interpolation between the k-points, spin-polarised): 2.7 min on 16 vCPUs (AMD EPYC).", "r²SCAN single point with independent-particle optics (24 atoms, 300 k-points, 1 k-point for the optics, 59 empty bands, spin-polarised): 5.0 min on 16 vCPUs (AMD EPYC).", "Together these used 3.0 vCPU-hours."]}}